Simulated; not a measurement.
{"formula": "Ba2SmInTe5", "space_group": "Cmc2_1", "property": "relaxed structure and ground state", "method": {"name": "vdW-DF2", "program": "VASP 6.6.1", "in_general": "The crystal is relaxed with density functional theory in VASP, a plane-wave PAW code, using vdW-DF2, a nonlocal van der Waals functional, with spin. DFT starts from a learned potential's guess (PET-MAD or PET-OMat) where that lies near the starting structure, and from the starting structure too where the guess goes far. A few collinear magnetic orders are tried wherever a moment survives, and the relaxation keeps the starting symmetry unless such an order lowers it. All this is at 0 K, for perfectly ordered crystals, without zero-point energy, spin–orbit coupling or a Hubbard U. VASP gives the energies, forces and stresses, and our own optimiser moves the atoms and the cell, with the stress corrected for the finite cutoff.", "caveats": ["Sm's empty 4f level may really lie below the conduction band, and narrow the gap.", "Holding 4f in the core can leave false steps in formation energy against La and Lu, which keep it in the valence. We haven't measured them in vdW-DF2. A frozen 4f shell overstates the lanthanides' contraction. In our r²SCAN tests against measured cells, insulators' volumes were typically 2% too large with Pr or Nd and 1 to 2% too small with Dy to Tm, against 0.5% too large with Y, La or Lu.", "Spin–orbit coupling, which is left out, may narrow or close this gap. In our tests on 257 tellurides, pooled over methods from PBE and r²SCAN to hybrids and G₀W₀, it took 0.2 eV off the gap in the median, and up to 0.6.", "Our PAW files hold the 4f electrons of Sm in the core, as those of a trivalent ion, so its 4f moments and levels are left out unless a method treats that shell by name."]}, "notes": ["Sm is calculated as trivalent, with its 4f electrons held in the core, so their moment and levels are left out."], "values": {"volume_Å3_per_atom": 40.91, "density_g_per_cm3": 5.31, "formation_energy_eV_per_atom": -1.379, "band_gap_eV": 0.48, "least_direct_gap_eV": 0.48, "magnetic_order_without_4f_moments": "none"}, "structure": {"cell": {"a": 4.719, "b": 21.157, "c": 14.752}, "sites": [["Ba", "4a", 0, 0.1183, 0], ["Ba", "4a", 0, 0.1314, 0.3639], ["Sm", "4a", 0, 0.2094, 0.6618], ["In", "4a", 0, 0.4462, 0.2469], ["Te", "4a", 0, 0.0477, 0.6289], ["Te", "4a", 0, 0.291, 0.0163], ["Te", "4a", 0, 0.3121, 0.316], ["Te", "4a", 0, 0.3558, 0.6793], ["Te", "4a", 0, 0.4945, 0.9189]], "relaxed_in": "vdW-DF2", "starting_structure": "a measured one from the Crystallography Open Database", "before_relaxation": {"space_group": "Cmc2_1", "cell": {"a": 4.535, "b": 20.151, "c": 14.086}, "sites": [["Ba", "4a", 0, 0.1184, 0], ["Ba", "4a", 0, 0.1293, 0.3657], ["Sm", "4a", 0, 0.2089, 0.6646], ["In", "4a", 0, 0.444, 0.2475], ["Te", "4a", 0, 0.0476, 0.631], ["Te", "4a", 0, 0.2924, 0.0178], ["Te", "4a", 0, 0.3107, 0.3205], ["Te", "4a", 0, 0.3584, 0.6809], ["Te", "4a", 0, 0.496, 0.9199]]}}, "measured": ["Measured at 153 K: a = 4.535 Å, b = 20.151 Å and c = 14.086 Å (Yin et al., Inorganic Chemistry, 2012; COD 4330902). The relaxed volume is 14.4% larger. In the measured cell, the relaxed fractional coordinates put every atom within 0.06 Å of its measured place."], "notes_on_the_results": {"notes": ["Relaxed Ba₂SmInTe₅: space group Cmc2_1, 18 atoms in the primitive cell, 40.91 Å³ per atom, 5.31 g/cm³", "Neighbours: Ba1 and Ba2 have 8 Te at 3.59 to 4.29 Å [more Te from 5.14 Å]. Sm has 6 Te at 3.11 to 3.45 Å [SmTe₆ octahedron, uneven bonds, angles 84 to 95°]. In has 4 Te (1 at 2.83, 2 at 2.93 and 1 at 3.02 Å) [InTe₄, with angles of 97, 104, 107 and 121°]. Te1 has 2 In at 2.93 Å (107° apart), 1 Sm at 3.45 Å and 2 Ba at 3.99 and 4.29 Å. Te2 has 2 Sm at 3.19 Å (95° apart) and 3 Ba (2 at 3.65 and 1 at 3.66 Å). Te3 has 1 In at 3.02 Å, 2 Sm at 3.31 Å and 3 Ba at 3.89 Å. Te4 has 1 Sm at 3.11 Å and 4 Ba (2 at 3.59 and 2 at 3.61 Å). Te5 has 1 In at 2.83 Å and 4 Ba (2 at 3.65 and 2 at 3.72 Å).", "Formation energy: −1.379 eV per atom, from bcc Ba (space group Im-3m), rhombohedral Sm (space group R-3m), tetragonal In (space group I4/mmm) and trigonal Te (space group P3_121).", "Holding 4f in the core can leave false steps in formation energy against La and Lu, which keep it in the valence. We haven't measured them in vdW-DF2. A frozen 4f shell overstates the lanthanides' contraction. In our r²SCAN tests against measured cells, insulators' volumes were typically 2% too large with Pr or Nd and 1 to 2% too small with Dy to Tm, against 0.5% too large with Y, La or Lu. Sm's empty 4f level may really lie below the conduction band, and narrow the gap.", "Magnetism: no moments survive from a start with parallel spins. Sm's 4f moment is left out, since its 4f electrons are held in the core.", "Band gap (vdW-DF2): 0.48 eV, direct, at Γ. Spin–orbit coupling, which is left out, may narrow or close this gap. In our tests on 257 tellurides, pooled over methods from PBE and r²SCAN to hybrids and G₀W₀, it took 0.2 eV off the gap in the median, and up to 0.6."]}, "run_times": {"this_calculation": ["The learned potential PET-OMat, first guess at the structure, which DFT may not use (18 atoms): 9 s on 4 vCPUs (AMD EPYC).", "VASP, vdW-DF2 single point, 2 runs (18 atoms): 1.8 min (10 k-points, spin-polarised, light settings) and 3.4 min (40 k-points) on 32 vCPUs (Intel Xeon).", "The learned potential PET-OMat, finite-difference Hessian to precondition DFT's relaxation, 2 runs (18 atoms): 9 s each on 4 vCPUs (AMD EPYC).", "VASP, vdW-DF2 relaxation, 2 runs (18 atoms): 8.2 min (40 k-points, 3 steps) and 10 min (20 k-points, 5 steps) on 32 vCPUs (Intel Xeon).", "VASP, vdW-DF2 single point with band energies (18 atoms, 40 k-points, bands at 82 k-points): 8.2 min on 32 vCPUs (Intel Xeon).", "Together these used 17 vCPU-hours."]}}